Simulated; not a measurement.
{"formula": "Mg2SnSiP4", "space_group": "I-4", "property": "point defect", "of": {"defect": "P vacancy"}, "method": {"name": "DD-RSH-CAM supercell at one k-point, with the atoms held where r²SCAN left them after a search in PBEsol, and corrected for its size", "program": "VASP 6.6.1, with our DFT code for the band gap and the permittivities, and pydefect 0.10.1 for the correction", "known_error": "Seven anion vacancies' levels were 0.2 eV from measured ones on average."}, "notes": ["Charges from +3 to −3 were calculated, in a supercell of 48 atoms whose images lie 10.7 Å apart. There, at one mean-value k-point, away from Γ, VASP relaxed 19 defect structures with PBEsol, and then, with r²SCAN, the best at each charge that the defect held. A relaxation stops, often at its first step in the second functional, once it is predicted to gain under 4 meV more in the first or 8 meV in the second, and that gain is counted. One that runs out of steps may have up to 50 meV left. The size correction (after Kumagai and Oba) uses a static permittivity of 10.3 to 10.9 by axis.", "The remaining notes are on the crystal's structure and ground state.", "The gap in r²SCAN is typically 20 to 30% too narrow, by our tests."], "caution": "Some of these results are doubtful; see the notes after them.", "values": {"host_band_gap_eV": 2.5, "stable_charges": [3, 2, 1, 0, -1], "transition_levels": [{"charges": "+3/+2", "above_valence_band_eV": 0.26, "below_conduction_band_eV": 2.24}, {"charges": "+2/+1", "above_valence_band_eV": 0.27, "below_conduction_band_eV": 2.23}, {"charges": "+1/0", "above_valence_band_eV": 1.33, "below_conduction_band_eV": 1.16}, {"charges": "0/-1", "above_valence_band_eV": 1.7, "below_conduction_band_eV": 0.8}]}, "structure": {"cell": {"a": 5.8, "c": 10.888}, "sites": [["Mg", "2a", 0, 0, 0], ["Mg", "2c", 0, 0.5, 0.25], ["Sn", "2b", 0, 0, 0.5], ["Si", "2d", 0, 0.5, 0.75], ["P", "8g", 0.2287, 0.273, 0.8661]], "relaxed_in": "r²SCAN", "starting_structure": "a calculated one from the Open Quantum Materials Database"}, "ground_state": {"method": "r²SCAN", "program": "our DFT code", "energy_above_hull_meV_per_atom": 4, "magnetic_order": "none"}, "notes_on_the_results": {"notes": ["VASP then ran DD-RSH-CAM on six of the defect's structures and on the perfect cell, with the atoms held. Those are the states that were stable in r²SCAN or might become so, and the hybrid hasn't tested any other charge. The valence-band top is the perfect cell's highest level, moved by r²SCAN's step from its k-point to the true top, and the gap of 2.5 eV is DD-RSH-CAM's by our DFT code. These values leave out spin–orbit coupling, which hardly changes the ground state's gap. DD-RSH-CAM's share of exact exchange falls from 100% at short range to 12% at long range, which is the inverse of the crystal's electronic permittivity, and is half way between at 0.4 Å.", "As the Fermi level rises through the gap, the defect's charge goes from +3 to +2, then +1, then 0, then −1. (+3/+2) lies 0.26 eV above the valence-band top and 2.24 eV below the conduction-band bottom. (+2/+1) lies 0.27 eV above the valence-band top and 2.23 eV below the conduction-band bottom. (+1/0) lies 1.33 eV above the valence-band top and 1.16 eV below the conduction-band bottom. (0/−1) lies 1.70 eV above the valence-band top and 0.80 eV below the conduction-band bottom.", "Counting from the valence-band top, the study from r²SCAN's energies, in HSE06's gap of 2.3 eV, has (+3/+2) at 0.08 eV; (+2/+1) at 0.13 eV; (+1/0) at 1.21 eV; (0/−1) at 1.60 eV. That puts (+3/+2) 2.27 eV, (+2/+1) 2.21 eV, (+1/0) 1.13 eV and (0/−1) 0.74 eV below HSE06's conduction-band bottom.", "At a charge of +3, its nearest Si (at first 2.26 Å away) moves about 0.6 Å outwards, its nearest Sn (at first 2.52 Å away) moves about 0.55 Å outwards, and its 2 nearest Mg (at first 2.53 to 2.57 Å away) move about 0.4 Å outwards. At a charge of +2, with one unpaired electron and 52% of the atoms' spin on one Sn, its nearest Si (at first 2.26 Å away) moves about 0.6 Å outwards, its nearest Sn (at first 2.52 Å away) moves by under 0.05 Å on average, and its 2 nearest Mg (at first 2.53 to 2.57 Å away) move about 0.3 Å outwards. At a charge of +1, its nearest Si (at first 2.26 Å away) moves about 0.55 Å outwards, its nearest Sn (at first 2.52 Å away) moves about 0.4 Å inwards, and its 2 nearest Mg (at first 2.53 to 2.57 Å away) move about 0.05 Å outwards. At a charge of 0, with one unpaired electron and 42% of the atoms' spin on one Si, its nearest Si (at first 2.26 Å away) moves about 0.15 Å outwards, its nearest Sn (at first 2.52 Å away) moves about 0.35 Å inwards, and its 2 nearest Mg (at first 2.53 to 2.57 Å away) move by up to 0.1 Å outwards and 0.1 Å inwards. At a charge of −1, its nearest Si (at first 2.26 Å away) moves about 0.15 Å inwards, its nearest Sn (at first 2.52 Å away) moves about 0.25 Å inwards, and its 2 nearest Mg (at first 2.53 to 2.57 Å away) move by 0.1 to 0.4 Å inwards.", "That near the valence-band top, and at so high a charge, (+3/+2) and (+2/+1) may not lie in the gap at all, given the error of the correction for the cell's size.", "The charge +2 is stable by only 0.01 eV, which is within this method's error, so it may not be stable at all."]}, "run_times": {"this_property": ["Our DFT code, r²SCAN DFPT permittivity and Born charges with their ground state (8 atoms, 75 k-points, further k-points of its own for the field's response): 15 s on 16 vCPUs (AMD EPYC).", "Our DFT code, RPA@r²SCAN dielectric matrix at one q-point with its ground state (8 atoms, 4 k-points, 764 empty bands, 150 eV screening cutoff): 22 s on 16 vCPUs (Intel Xeon).", "Our DFT code, DD-RSH-CAM single point (8 atoms, 4×4×4 k-mesh): 22 s on 16 vCPUs (AMD EPYC).", "Our DFT code, DD-RSH-CAM's screened stand-in single point with band energies (8 atoms, 4×4×4 k-mesh, bands at 2 k-points): 26 s on 16 vCPUs (AMD EPYC).", "Our DFT code, r²SCAN single point (8 atoms, 4×4×4 k-mesh): 6 s on 4 vCPUs (AMD EPYC).", "Our DFT code, HSE06 single point with band energies (8 atoms, 4×4×4 k-mesh, bands at 2 k-points): 41 s on 16 vCPUs (AMD EPYC).", "Our DFT code, r²SCAN single point with band energies (8 atoms, 5×5×5 k-mesh, bands at 4 k-points): 9 s on 4 vCPUs (AMD EPYC).", "Our DFT code, r²SCAN DFPT Γ-point phonons, permittivity and Born charges with their ground state (8 atoms, 75 k-points, further k-points of its own for the field's response): 23 s on 16 vCPUs (AMD EPYC).", "pydefect, finite-size charge corrections, 27 runs: 2 to 3 s each on 4 vCPUs, summing to 56 s.", "Its runs, timed or not, include those on the perfect crystal, and the semilocal search for the defect's structures."]}}